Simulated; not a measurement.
{"formula": "CaHAsO4", "space_group": "P2/c", "property": "band gap", "method": {"name": "HSE06, without phonons or spin–orbit coupling, but for the values that name the coupling", "program": "dft", "known_error": "In our tests on crystals other than halides to which it gave 4 to 6 eV, HSE06 missed 14 measured band gaps by 0.4 eV on average, nearly always too narrow, and 28 edges of absorption by as much, either way."}, "notes": ["Coordinates of k are in the reciprocal axes of the conventional cell."], "structure": {"cell": {"a": 4.756, "b": 6.424, "c": 5.428, "beta": 90.34}, "sites": [["Ca", "2e", 0, 0.2066, 0.25], ["H", "2b", 0.5, 0.5, 0], ["As", "2f", 0.5, 0.7919, 0.25], ["O", "4g", 0.2522, 0.0828, 0.9077], ["O", "4g", 0.3244, 0.3718, 0.5485]], "relaxed_in": "r²SCAN", "starting_structure": "a calculated one from the Open Quantum Materials Database"}, "values": {"band_gap_eV": 5.57, "gap_type": "direct", "valence_top_at": "Γ", "conduction_bottom_at": "Γ", "least_direct_gap_eV": 5.57, "band_gap_with_spin_orbit_eV": 5.57}, "ground_state": {"method": "r²SCAN", "program": "dft", "energy_above_hull_meV_per_atom": 36, "band_gap_eV": 4.39, "magnetic_order": "none"}, "notes_on_the_results": {"notes": ["The valence bands are as high at the zone-boundary point k = (0, 0.5, 0), to within 0.01 eV.", "Spin–orbit coupling doesn't change the gap in r²SCAN on this structure, and so is taken not to change HSE06's."]}, "run_times": {"this_property": ["HSE06 single point with band energies (14 atoms, 36 k-points, bands at 6 k-points): 12 s on 16 vCPUs (Intel Xeon).", "r²SCAN+SOC single point with band energies (14 atoms, 60 k-points, with a search for the band edges over many further k-points): 27 s on 16 vCPUs (Intel Xeon).", "Together these used 10 vCPU-minutes.", "Of these, the runs added for a study of the band edges with spin–orbit coupling (methods run: r²SCAN+SOC) used 7.2 vCPU-minutes.", "A calculation may also rest on runs that weren't added for it."]}}